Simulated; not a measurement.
{"formula": "Sr2ZrPt4Ga3", "space_group": "P-4m2", "property": "relaxed structure and formation energy", "method": {"name": "r²SCAN", "program": "our DFT code", "known_error": "On alloys and other crystals with few anions or none in our tests, it missed measured formation enthalpies by 0.05 eV per atom and volumes by 1.5% on average. Its competing phases and elements may have used any of our builds. Put on one zero, their energies agreed within 0.13 meV per atom in nine of ten, but about one magnetic run in fifty ended in another state."}, "notes": ["A learned potential took the relaxation's first steps, and DFT finished it. No distortion of lower symmetry was looked for, except any that an order of spins or orbitals brings, so the crystal may be unstable against one.", "The values with spin–orbit coupling rest on a further run, with no atom moved. All the others leave it out. In our tests on six compounds, our DFT code and VASP differed by 0.01 eV per atom on average in the coupling's effect on the formation energy.", "The hull is built from a list of measured and predicted phases of these elements, in the same method. Most of those were relaxed by a learned potential and then loosely by DFT, which in a few left the potential's cell as it was.", "In our tests the cohesive energies of 22 transition metals missed by 0.4 eV per atom on average, and a compound carries its elements' errors in proportion.", "The states at the Fermi level are averaged over about 0.1 eV.", "A label such as Pt1 counts that element's sites, in the structure's order.", "Our list of phases has no other structure of this formula, so none was compared."], "structure": {"cell": {"a": 4.294, "c": 11.084}, "sites": [["Sr", "2g", 0, 0.5, 0.265], ["Zr", "1a", 0, 0, 0], ["Pt", "1c", 0.5, 0.5, 0.5], ["Pt", "1d", 0, 0, 0.5], ["Pt", "2g", 0, 0.5, 0.8538], ["Ga", "1b", 0.5, 0.5, 0], ["Ga", "2g", 0, 0.5, 0.6231]], "relaxed_in": "r²SCAN", "before_relaxation": {"source": "a calculated one from the Alexandria database", "space_group": "P-4m2", "cell": {"a": 4.304, "c": 11.279}, "sites": [["Sr", "2g", 0, 0.5, 0.2633], ["Zr", "1a", 0, 0, 0], ["Pt", "1c", 0.5, 0.5, 0.5], ["Pt", "1d", 0, 0, 0.5], ["Pt", "2g", 0, 0.5, 0.853], ["Ga", "1b", 0.5, 0.5, 0], ["Ga", "2g", 0, 0.5, 0.625]]}}, "values": {"formation_energy_eV_per_atom": -0.942, "energy_above_hull_meV_per_atom": 46, "cohesive_energy_eV_per_atom": 4.99, "band_gap_eV": 0.0, "states_at_fermi_level_per_eV_per_atom": 0.67, "unenhanced_sommerfeld_coefficient_mJ_per_K2_per_mol_of_atoms": 1.58, "density_g_per_cm3": 10.2, "volume_Å3_per_atom": 20.44, "magnetic_order": "none", "formation_energy_with_spin_orbit_eV_per_atom": -0.923, "band_gap_with_spin_orbit_eV": 0.0, "states_at_fermi_level_with_spin_orbit_per_eV_per_atom": 0.66, "dimensions_of_bonding": 3, "is_polar": false, "nearest_neighbours_Å": {"Pt–Ga": 2.54, "Zr–Pt": 2.69, "Sr–Ga": 3.28}, "neighbours": {"Sr": "6 Ga (4 at 3.28 and 2 at 3.64 Å), 8 Pt (4 at 3.31 and 4 at 3.38 Å) and 2 Zr at 3.64 Å", "Zr": "4 Pt at 2.69 Å, 4 Ga at 3.04 Å and 4 Sr at 3.64 Å [distorted cuboctahedron]", "Pt1 and Pt2": "4 Ga at 2.54 Å, 4 Pt at 3.04 Å and 4 Sr at 3.38 Å [distorted cuboctahedron]", "Pt3": "3 Ga (1 at 2.56 and 2 at 2.69 Å), 2 Zr at 2.69 Å and 4 Sr at 3.31 Å", "Ga1": "4 Pt at 2.69 Å, 4 Zr at 3.04 Å and 4 Sr at 3.64 Å [distorted cuboctahedron]", "Ga2": "5 Pt (4 at 2.54 and 1 at 2.56 Å) and 4 Sr at 3.28 Å"}, "lowest_mixture_of_other_formulas": [{"formula": "SrPt2Ga2", "space_group": "P4/nmm", "share_of_atoms": 0.333, "formation_energy_eV_per_atom": -0.935, "structure_is_from": "Alexandria"}, {"formula": "Sr2Pt2Ga", "space_group": "C2/c", "share_of_atoms": 0.333, "formation_energy_eV_per_atom": -0.946, "structure_is_by_analogy": true}, {"formula": "ZrPtGa", "space_group": "P-62c", "share_of_atoms": 0.2, "formation_energy_eV_per_atom": -1.08, "structure_is_from": "the Materials Project"}, {"formula": "Pt2ZrGa", "space_group": "P6_3/mmc", "share_of_atoms": 0.133, "formation_energy_eV_per_atom": -1.089, "structure_is_from": "our own calculations"}], "energy_above_that_mixture_meV_per_atom": 46}, "notes_on_the_results": {"notes": ["The formation energy is relative to fcc Sr (ferromagnetic in r²SCAN, unlike the real metal; the moments lower that metal by about 8 meV per Sr atom), ω-Zr (lower in r²SCAN than its usual form), fcc Pt and α-Ga.", "No lower state came from starting with parallel spins. The relaxation ended with a net 0.12 μB in its cell of 10 atoms, which counts as only a trace, so the final run had no spin."]}, "run_times": {"relaxation_and_ground_state": ["The learned potential PET-MAD, first guess at the structure, which DFT may not use (10 atoms): 10 s on 4 vCPUs (AMD EPYC).", "Our DFT code, r²SCAN single point, 5 runs (10 atoms): from 13 s (192 k-points, light settings) to 29 s (192 k-points, spin-polarised, light settings) on 4 vCPUs (AMD EPYC), summing to 1.8 min.", "Our DFT code, r²SCAN relaxation, 2 runs (10 atoms, 196 k-points, spin-polarised, 7 steps): 36 to 39 s each on 16 vCPUs (AMD EPYC).", "Our DFT code, r²SCAN single point with band energies (10 atoms, 256 k-points, bands at 121 k-points): 21 s on 16 vCPUs (Intel Xeon).", "Our DFT code, r²SCAN single point with density of states (10 atoms, 147 k-points, 1,176-point k-mesh for the density of states): 14 s on 16 vCPUs (AMD EPYC).", "Our DFT code, r²SCAN+SOC single point with density of states (10 atoms, 147 k-points, 1,176-point k-mesh for the density of states): 48 s on 16 vCPUs (AMD EPYC).", "Together these used 50 vCPU-minutes."]}}